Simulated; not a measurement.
{"formula": "Sc4Rh5In", "space_group": "P4/mmm", "property": "optical response and colour of a metal", "method": {"name": "r²SCAN", "program": "dft", "known_error": "In our tests on 21 metals, its reflectance near 633 nm missed the measured one by 4 percentage points in the median, but by 19 to 28 in copper, TiN and AuAl₂, and in an earlier test by 38 in VN."}, "notes": ["The spectrum is that of independent particles, without local fields or spin–orbit coupling. The free electrons' damping isn't calculated, but taken as 0.1 eV. The transitions between bands are smeared by 0.1 eV, and their lifetimes, which would smooth peaks and dips, are left out.", "A reflectance is a flat surface's at normal incidence, and the colour is that of its mirror reflection in daylight. They and ε are means over polarisations. The film is free-standing and has that mean ε, and the sunlight is AM1.5G. The sphere is far smaller than the wavelength, and a value for a range is a mean over photon energy. The dip is the lowest clear local minimum from 390 to 750 nm, and its place is only rough.", "The lowest plasmon is taken as the first energy at which ε₁ rises through zero with an ε₂ under 2, or under 5 if that zero is sharp. The strongest peak of energy loss can lie far higher. Over 8 eV ε₁ often grazes zero, so the plasmon can be many eV wide, and another zero could have counted. Its energy hasn't been tested against measurement."], "values": {"unscreened_plasma_energy_of_free_electrons_eV": 2.46, "least_unscreened_plasma_energy_over_polarisations_eV": 2.14, "polarisation_of_plasmon_and_onset": "across c", "lowest_plasmon_eV": 11.74, "interband_onset_eV": null, "reflectance_percent": {"450 nm": 32, "550 nm": 43, "633 nm": 54, "650 nm": 55}, "permittivity_at_633_nm": {"ε1": -4.2, "ε2": 12}, "dip_in_reflectance": {"wavelength_nm": 440, "reflectance_percent": 31}, "interband_ε2": {"0.5 eV": 132, "0.75 eV": 70, "1 eV": 39, "1.25 eV": 25, "1.5 eV": 20, "2 eV": 12, "3 eV": 8.1, "5 eV": 13}, "plasmonic_quality_−ε1/ε2_at_633_nm": 0.34, "colour_CIELAB": {"L*": 72, "a*": 5, "b*": 14, "C*": 15}, "sunlight_absorbed_by_an_opaque_piece_percent": 43, "daylight_through_a_10_nm_film_percent": 41, "width_of_hyperbolic_range_eV": 0.0, "absorption_of_a_small_sphere_in_water_um2_per_um3": {"400 to 700 nm": 20, "700 to 1350 nm": 5.9}, "mean_interband_ε2_from_800_to_2500_nm": 50}, "structure": {"cell": {"a": 3.22, "c": 15.916}, "sites": [["Sc", "2g", 0, 0, 0.1007], ["Sc", "2g", 0, 0, 0.3017], ["Rh", "1c", 0.5, 0.5, 0], ["Rh", "2h", 0.5, 0.5, 0.1997], ["Rh", "2h", 0.5, 0.5, 0.3988], ["In", "1b", 0, 0, 0.5]], "relaxed_in": "r²SCAN", "starting_structure": "a calculated one from the Alexandria database"}, "ground_state": {"method": "r²SCAN", "program": "dft", "energy_above_hull_meV_per_atom": 37, "magnetic_order": "none"}, "notes_on_the_results": {"notes": ["The free electrons' plasma energy is 2.46 eV (2.6 across c and 2.1 along c). The plasmon is given for light polarised across c, where the crystal conducts best. That polarisation's ε₁ first rises through zero at 2.30 eV, but with an ε₂ of 8.9 that is too damped to count as a plasmon. The lowest zero that is sharp, or has little loss, is the plasmon at 11.74 eV.", "Up to 8 eV, the mean ε₂ of the transitions between bands has a local peak of 21 at 4.4 eV. For light polarised across c, the ε₂ of the transitions between bands is already over 1 at 0.3 eV, the lowest energy that is looked at, so no onset is given. A clear window, in which it stays under 1 just above the plasmon, is looked for only where the plasmon lies under 5 eV.", "Between 0.5 and 5 eV, a small sphere of it in water absorbs with its most prominent peak at 2.62 eV, where its cross-section for each volume is 24 μm² per μm³ and ε is 1.7 + 8.1i for the polarisation that absorbs most. By 5 eV that cross-section has risen further, to 40. The sphere's plasmon needs ε₁ near −3.5 and a small ε₂.", "From 0.3 eV, the lowest energy that is looked at, to 0.47 eV, ε₁ is negative for one polarisation and positive for another. But to count as hyperbolic it has to be larger in size than ε₂ in both, and no such range is 0.05 eV wide. Within that stretch it comes nearest at 0.30 eV, where ε is −39 + 182i across c and 96 + 173i along c."]}, "run_times": {"this_property": ["r²SCAN single point with independent-particle optics (10 atoms, 392 k-points, 167 bands, k·p interpolation between the k-points): 1.9 min on 4 vCPUs (AMD EPYC)."]}}